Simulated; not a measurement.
{"step": "CH3CCHCCH3* → CH3CCHCCH2* + H*", "face": "CoSi₂(110)", "about": "Part of a network of reactions for the thermal atomic layer deposition of CoSi2 on itself. The slab was cut from the crystal at rev-vdW-DF2's lattice (a = 5.349 Å), and is 7.6 Å thick, with its lowest 60% of atoms held and Co and Si outermost. In rev-vdW-DF2 its surface energy is 16% above that of the lowest face that was tried, (111), at chemical potentials midway between those of the film's equilibria with its two neighbouring solids. In rev-vdW-DF2's tests of this slab with Cl, CO and an adatom, a finer k-mesh than the energies' moved an energy of adsorption by up to 0.03 eV (1.8%), a wider cell (where the site was the same) by 0.02 eV (1.3%), and more held layers by 0.03 eV (1.8%), where the percentages are of those energies' mean size.", "method": "Plane-wave PAW DFT in our DFT code. rev-vdW-DF2 made the structures and vibrations, from starts that learned potentials proposed, and r²SCAN+rVV10, optB88-vdW and RPBE are single points on those structures. optB88-vdW is close kin to rev-vdW-DF2, so their agreement shows little, and RPBE has no dispersion, so it binds large fragments too weakly. A star marks what is adsorbed. Each fragment is alone in its cell on a clean face, where a film that grows is crowded and rough. Energies are electronic, with no zero-point energy unless they say so. The slab is Co30Si60, with its lowest 54 atoms held, in a cell of 1.21 nm² by 25 Å, with a dipole correction. Its k-mesh is 2×2 shifted for structures and 3×3 shifted for energies, which are extrapolated from a Gaussian smearing of 0.2 eV. Each energy had a search for lower electronic states. rev-vdW-DF2's also tested for a magnet, and the other methods have spin only where it found one. Wavenumbers are with the slab held still, so by the reduced mass the stretch of a bond to one of its atoms is too low, by up to about half where that atom is much the lighter. Reactants and products are each at their lowest found, and apart, from runs that aren't among those timed here. Atoms count as bonded within 1.22 times the sum of their covalent radii plus 0.1 Å, and hollows of different stacking aren't told apart.", "search": "The learned potential PET-MAD began 18 scans and 40 guesses with the bonds half made, and refined the lowest, which it also tried at 24 other places. Another learned potential climbed from 32 copies of the lowest tops. DFT tried 2 of the lowest paths, and a lower one may exist. Moves between sites and conformers are taken to be faster than the step. One calculator jumped between all these structures, which is the likely cause of any warning on its trajectory's energy.", "known_errors": ["Against 15 barriers of small molecules on Ru, Rh, Ir and NiAl, derived from measurements (three are those of functionals that match molecular beams, one of them RPBE), the mean absolute error was 0.41 eV (46% of the mean size) in rev-vdW-DF2, 0.50 (55%) in r²SCAN+rVV10, 0.35 (39%) in optB88-vdW and 0.16 (18%) in RPBE. On average rev-vdW-DF2 put the 7 from the gas 0.56 eV (77%) too low, the 5 splittings on the surface 0.29 eV (31%) too low and the 3 recombinations 0.28 eV (22%) too high. In rev-vdW-DF2, 29 differences between them of over 0.2 eV (0.87 on average) were 58% off, and 86% had the right sign. So rev-vdW-DF2 missed our pass mark (0.2 eV and 25%, with differences under 50% off and 85% right in sign). RPBE met it. Trends between faces are barely tested. No measured case had a halogen, a precursor or a large ligand, or was on Mo or a silicide.", "A random 162 steps were searched again on PET-MAD alone, about three times as hard and from another seed. In rev-vdW-DF2 its top was over 0.1 eV lower (about 14% of a typical barrier) in 24, and that much higher in 11. Only 10 of the lower ones were converged saddles that lead to the products, and those were at most 0.5 eV lower.", "As a test of the program alone, VASP made r²SCAN+rVV10 single points on the same structures for 1099 steps of smaller fragments without spin. Its barriers differed from our DFT code's by a mean 0.004 eV (0.6% of their mean size), and by at most 0.03."], "outcome": "The top is a saddle that was converged on DFT's forces, with a negative curvature along its mode. DFT relaxations from its two sides gave the structures before and after it. Those could stop at 0.05 eV/Å, so either may be a shelf and no true minimum.", "top_above_the_reactants_eV": {"rev-vdW-DF2": 1.06, "r²SCAN+rVV10": 1.07, "optB88-vdW": 1.17, "RPBE": 1.26, "range": "0.20 eV, 18% of their mean size (0.11 eV without RPBE)"}, "reaction_energy_eV": {"rev-vdW-DF2": 0.36, "r²SCAN+rVV10": 0.29, "optB88-vdW": 0.39, "RPBE": 0.46, "range": "0.17 eV, 45% of their mean size (0.10 eV without RPBE)", "signs": "agree"}, "rates": {"about": "By transition-state theory, at kT/h over the highest in free energy of the top and the two sides, with no tunnelling, diffusion or count of equivalent paths. Where two fragments meet, a constant is per site, and is to be multiplied by both coverages. The adsorbate's atoms vibrate harmonically on a rigid slab, with imaginary modes and those under 50 cm⁻¹ raised to that, which understates the entropy of what is loosely bound.", "°C": [200, 300, 400], "forward": {"rev-vdW-DF2_zero_point_change_to_the_top_eV": -0.18, "rev-vdW-DF2_prefactor_over_the_top_at_300_°C_per_s": "2.3e+12", "log10_rate_constant_per_s": {"rev-vdW-DF2": [2.9, 4.6, 5.8], "r²SCAN+rVV10": [2.8, 4.5, 5.7], "optB88-vdW": [1.8, 3.7, 5.0], "RPBE": [0.8, 2.9, 4.3], "range": [2.1, 1.7, 1.5], "range_without_RPBE": [1.1, 0.9, 0.8]}}, "backward": {"rev-vdW-DF2_zero_point_change_to_the_top_eV": -0.04, "rev-vdW-DF2_prefactor_over_the_top_at_300_°C_per_s": "7.5e+12", "log10_rate_constant_per_s": {"rev-vdW-DF2": [5.8, 7.1, 8.0], "r²SCAN+rVV10": [4.9, 6.3, 7.4], "optB88-vdW": [5.1, 6.5, 7.5], "RPBE": [4.8, 6.3, 7.3], "range": [1.0, 0.8, 0.7], "range_without_RPBE": [0.9, 0.8, 0.6]}}}, "in_rev-vdW-DF2": {"apart": {"CH3CCHCCH3*": "C to 1 Co and 1 Si (×2); C to 1 Co", "CH3CCHCCH2*": "C to 1 Si; C to 1 Co and 1 Si (×2); C to 1 Co", "H*": "H to 1 Co and 1 Si"}, "along_the_path": {"before": {"eV_against_the_top_on_the_structures_mesh": -0.36, "parting_C9–H11_Å": 1.15, "bonded": "C to 1 Co (×2); C to 1 Co and 1 Si (×2); H to 1 Co"}, "top": {"eV_against_the_top_on_the_structures_mesh": 0.0, "parting_C9–H11_Å": 1.66, "bonded": "C to 1 Co (×2); C to 1 Co and 1 Si (×2); H to 1 Co"}, "after": {"eV_against_the_top_on_the_structures_mesh": -0.15, "parting_C9–H11_Å": 2.27, "bonded": "C to 1 Co (×2); C to 1 Co and 1 Si (×2); H to 1 Co and 1 Si"}}, "at_the_top": {"bonds_to_the_slab_Å": {"C1–Co(s)": [2.33], "C5–Si(s)": [1.91], "C5–Co(s)": [2.12], "C8–Si(s)": [1.89], "C8–Co(s)": [2.08], "C9–Co(s)": [2.07], "H11–Co(s)": [1.54]}, "own_bonds_Å": {"C1–H3": 1.14, "C1–C5": 1.51, "C5–C6": 1.41, "C6–C8": 1.44, "C8–C9": 1.45}, "bader_charge_e": -1.59, "bader_charges_e": {"C1": -0.03, "C5": -0.74, "C6": -0.04, "C8": -0.74, "C9": -0.11}, "work_function_eV": {"clean": 5.09, "with_it": 4.31}, "d_band_centre_of_the_bonded_atoms_when_clean_eV": -1.17, "largest_move_of_a_slab_atom_Å": 0.23, "wavenumbers_cm-1": "818i 137 176 208 252 267 319 367 374 424 468 481 559 587 795 860 929 974 991 1049 1058 1157 1230 1243 1330 1379 1394 1421 1462 1814 2492 2937 2968 2977 3003 3050", "structure_Å": "C1 0.00 0.00 2.38; H2 -0.11 -1.02 2.77; H3 -1.02 0.21 1.91; H4 0.08 0.73 3.20; C5 1.18 0.11 1.44; C6 2.22 0.97 1.83; H7 2.04 1.59 2.72; C8 3.60 0.87 1.43; C9 4.62 1.58 2.17; H10 5.52 1.04 2.45; H11 5.38 2.82 1.36; H12 4.26 2.27 2.94; Co(s) -0.46 0.41 0.13; Si(s) 1.44 -1.16 0.04; Co(s) 4.66 2.15 0.18; Si(s) 4.12 -0.26 0.01"}}, "run_times": ["a search for a fragment's poses with the learned potential PET-MAD (102 atoms): 866 s on 16 vCPUs (Intel Xeon).", "a search for a step's saddles with the learned potential PET-MAD (102 atoms): 1,156 s on 16 vCPUs (AMD EPYC).", "rev-vdW-DF2 search for a saddle and its ends in our DFT code, with the learned potential PET-MAD choosing the steps (102 atoms): 507 s on 16 vCPUs (AMD EPYC).", "rev-vdW-DF2 relaxation of a slab in our DFT code (90 atoms): 25 s on 16 vCPUs (AMD EPYC).", "rev-vdW-DF2 single point on a slab in our DFT code, with a search for lower electronic states, 3 runs (90 to 102 atoms): 59 to 470 s each on 16 vCPUs (AMD EPYC, Intel Xeon).", "r²SCAN+rVV10 single point on a slab in our DFT code, with a search for lower electronic states, 2 runs (90 to 102 atoms): 132 to 173 s each on 16 vCPUs (AMD EPYC).", "optB88-vdW single point on a slab in our DFT code, with a search for lower electronic states, 2 runs (90 to 102 atoms): 110 to 154 s each on 16 vCPUs (Intel Xeon).", "RPBE single point on a slab in our DFT code, with a search for lower electronic states, 2 runs (90 to 102 atoms): 38 to 57 s each on 16 vCPUs (AMD EPYC, Intel Xeon).", "searches for saddles and their ends with a learned potential, and not DFT (102 atoms): 36 s on one shared H100.", "rev-vdW-DF2 force constants of an adsorbate by finite differences in our DFT code, 2 runs (102 atoms): 873 to 1,320 s each on 16 vCPUs (Intel Xeon)."]}